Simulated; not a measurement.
{"material": "YNi₃ on GaN(000-1)", "family": "contacts to nitride semiconductors", "design": {"semiconductor": "GaN", "face": "(000-1)", "contact": "YNi3"}, "name": "YNi₃ on GaN(000-1)", "semiconductor": "GaN", "semiconductor_face": "(000-1)", "contact": "YNi3", "contact_structure": "relaxed from COD 2310248", "contact_space_group": "R-3m", "spin": "none, so any magnetic order is left out", "terminating_element": null, "segregated_element": null, "method": "Periodic cells of alternating semiconductor and contact, each with two interfaces and its own orientation of the contact, which takes the strain. The learned potential PET-MAD chose each cell's endings and arrangement. Our DFT code then relaxed all but the semiconductor's middle in r²SCAN (PAW, 480 eV). A barrier joins r²SCAN's Fermi level to the bulk's HSE06 band edges through the electrostatic potential in that middle, with spin–orbit coupling in the valence edge. It is the named face's, and the interface energy is the mean of that face's and the opposite one's. The interface energy is against the bulk semiconductor and the strained contact, whose strain energy is the learned potential's, at the chemical potentials given, which are in the middle of any range that is left free, and against the pure element for any added atoms. That with no reservoir has each cell at the potentials that favour it least, of those that the two crystals allow. A relaxation has settled once its forces are under 0.12 eV/Å and the next step promises under 0.03 eV, or once they are under 0.35 eV/Å and two steps have gained under 0.03 eV.", "check_against_measurements": {"summary": "This method failed its comparison with measurements on such contacts. Against published electron barriers of 13 contacts on GaN and AlN, it was 1.16 eV off (root mean square), though studies of n-type and p-type layers differ by more than that among themselves. Within one study, the difference between two contacts was 1.00 eV off, which is worse than the 0.42 eV of predicting none. AlGaN₂, BN, most compounds and interface energies are unchecked. That comparison came before the search was made to favour stoichiometric faces, and a rerun of most of its cases was still worse than predicting none. The calculated gaps of GaN and AlN are 3.15 and 5.61 eV, against a measured 3.43 (Liu et al., MRS Proceedings) and 6.02 (Physical Review B 82, 075208, 2010). So these values are this method's, and aren't known to be a real contact's.", "properties": {}}, "notes": ["with one cell, the barrier is that of the arrangement found, and another search could give a different one", "on this polar face the barrier is rough, as the potential's slope in the semiconductor's middle is followed in a straight line to the face", "every interface is clean and at 0 K; the search lets the outer 3 to 4 Å of each crystal mix, which for a reactive metal can take up most or all of the contact, as that may be only 11 Å thick", "the search is short and can miss the lowest arrangement, and the barriers have no image lowering or band bending", "the k-mesh is shifted to leave out the zone's centre, so states at a band's very edge aren't sampled; a negative barrier means that the Fermi level lies in the band, and its size is rough", "VASP supplied the band edges' small steps from the k-mesh to the true extrema, and the spin–orbit shift", "in choosing the cells, any more or less N than a stoichiometric face has was priced at whichever end of the semiconductor's range of chemical potentials favours it least", "the search could add or remove outer atoms, so the element that meets the contact needn't be the one that usually ends this face"], "electron_barrier_eV": 0.84, "hole_barrier_eV": 2.31, "hse06_band_gap_eV": 3.15, "interface_energy_J_per_m2": 1.02, "interface_energy_with_no_reservoir_J_per_m2": 1.74, "values_are": "means over the cells", "cells_without_a_result": 0, "barrier_standard_error_eV": 0.27, "barrier_standard_error_is": "from the 0.27 eV by which such a contact's cells usually scatter", "chemical_potentials_against_the_elements_eV": {"Ga": -0.65, "N": -0.65, "Y": -0.72, "Ni": -0.24}, "cells": [{"contact_face": "(0001)", "contact_strains_percent": [-1.2, -1.2], "area_angstrom2": 61.6, "formula": "Ga57N60Ni42Y19", "electron_barrier_eV": 0.84, "hole_barrier_eV": 2.31, "interface_energy_J_per_m2": 1.02, "rough_electron_barrier_at_the_opposite_face_eV": 1.63, "depth_of_the_deepest_atom_whose_bonding_differs_from_the_bulks_angstrom": 5.2, "k_mesh": [4, 4, 1], "largest_force_eV_per_angstrom": 0.092, "relaxation_settled": true, "thickest_mixed_layer_angstrom": 1.4, "contact_atoms": 61, "contact_atoms_over_3.6_angstrom_from_the_semiconductors": 43, "structure_from_the_learned_potential": {"lattice_angstrom": [[6.377, 5.523, 0.0], [-7.971, 2.761, 0.0], [3.258, 2.223, 36.996]], "species": ["Ni", "Ni", "Ni", "Ni", "Ni", "Ni", "Ni", "Ni", "Ni", "Y", "Y", "Y", "Ga", "Ni", "Ni", "Ni", "N", "Y", "N", "N", "N", "Y", "Y", "Ga", "Ga", "Ga", "N", "N", "Ga", "N", "N", "N", "N", "N", "Ga", "Ga", "Ga", "Ga", "Ga", "Ga", "Ga", "Ga", "Ga", "Ga", "N", "N", "N", "N", "N", "N", "N", "Ga", "Ga", "Ga", "Ga", "Ga", "Ga", "Ga", "N", "N", "N", "N", "N", "N", "N", "Ga", "Ga", "Ga", "Ga", "Ga", "Ga", "Ga", "N", "N", "N", "N", "N", "N", "N", "Ga", "Ga", "Ga", "Ga", "Ga", "Ga", "Ga", "N", "N", "N", "N", "N", "N", "N", "Ga", "Ga", "Ga", "Ga", "Ga", "Ga", "Ga", "N", "N", "N", "N", "N", "N", "N", "Ga", "Ga", "Ga", "Ga", "Ga", "Ga", "Ga", "N", "N", "N", "N", "N", "N", "N", "Ga", "Ga", "Ga", "Ga", "Ga", "Ga", "Ga", "N", "N", "N", "N", "N", "N", "N", "Y", "Ni", "Ni", "Ni", "Y", "Y", "Y", "Ni", "Ni", "Ni", "Ni", "Ni", "Ni", "Ni", "Ni", "Ni", "Y", "Y", "Y", "Ni", "Ni", "Ni", "Y", "Y", "Y", "Ni", "Ni", "Ni", "Ni", "Ni", "Ni", "Ni", "Ni", "Ni", "Ni", "Ni", "Ni", "Y", "Y", "Y", "Ni", "Ni", "Ni"], "cartesian_positions_angstrom": [[-0.977, 5.783, -14.119], [-4.12, 3.025, -14.074], [-5.719, 4.875, -14.249], [3.063, 4.454, -14.25], [0.611, 3.976, -14.225], [-2.561, 7.66, -14.107], [-1.728, 3.515, -14.147], [-0.186, 8.08, -14.162], [3.832, 6.719, -14.09], [-3.438, 5.26, -12.62], [1.24, 6.472, -12.521], [0.754, 1.333, -11.873], [-4.169, 3.09, -10.425], [1.983, 3.642, -12.439], [-1.492, 6.98, -12.086], [-2.556, 2.634, -12.126], [1.689, 4.662, -11.026], [4.014, 5.674, -11.18], [-2.627, 6.532, -10.63], [-5.96, 3.992, -10.079], [-1.128, 2.022, -10.636], [-0.67, 4.342, -10.704], [-4.973, 5.918, -9.679], [-1.822, 6.69, -8.702], [-6.346, 3.774, -8.187], [-1.423, 1.418, -8.652], [-0.126, 5.713, -8.937], [3.356, 5.714, -8.918], [1.597, 6.666, -8.957], [6.297, 5.708, -7.779], [-4.819, 2.764, -7.507], [-3.258, 5.78, -7.614], [1.675, 3.075, -7.568], [-1.545, 3.024, -7.554], [3.292, 4.544, -7.386], [0.046, 4.282, -7.591], [-3.249, 3.81, -8.17], [-4.793, 2.743, -5.572], [-3.163, 5.548, -5.566], [-1.6, 2.773, -5.553], [0.019, 5.502, -5.518], [-0.03, 0.03, -5.666], [1.619, 2.769, -5.535], [3.183, 5.537, -5.354], [-6.4, 3.679, -4.954], [3.205, 3.616, -4.805], [-3.19, 3.698, -4.927], [-1.582, 6.485, -4.935], [-1.572, 0.952, -4.882], [0.005, 3.626, -4.837], [1.579, 6.462, -4.837], [-6.377, 3.682, -2.917], [3.188, 3.682, -2.917], [-3.188, 3.682, -2.917], [-1.594, 6.443, -2.917], [-1.594, 0.92, -2.917], [0.0, 3.682, -2.917], [1.594, 6.443, -2.917], [-4.783, 2.761, -2.277], [-3.188, 5.522, -2.277], [-1.594, 2.761, -2.277], [0.0, 5.522, -2.277], [0.0, 0.0, -2.277], [1.594, 2.761, -2.277], [3.188, 5.522, -2.277], [-4.783, 2.761, -0.32], [-3.188, 5.522, -0.32], [-1.594, 2.761, -0.32], [0.0, 5.522, -0.32], [0.0, 0.0, -0.32], [1.594, 2.761, -0.32], [3.188, 5.522, -0.32], [-6.377, 3.682, 0.32], [3.188, 3.682, 0.32], [-3.188, 3.682, 0.32], [-1.594, 6.443, 0.32], [-1.594, 0.92, 0.32], [0.0, 3.682, 0.32], [1.594, 6.443, 0.32], [-6.377, 3.682, 2.277], [3.188, 3.682, 2.277], [-3.188, 3.682, 2.277], [-1.594, 6.443, 2.277], [-1.594, 0.92, 2.277], [0.0, 3.682, 2.277], [1.594, 6.443, 2.277], [-4.783, 2.761, 2.917], [-3.188, 5.522, 2.917], [-1.594, 2.761, 2.917], [0.0, 5.522, 2.917], [0.0, 0.0, 2.917], [1.594, 2.761, 2.917], [3.188, 5.522, 2.917], [-4.78, 2.764, 4.866], [-3.191, 5.526, 4.864], [-1.592, 2.765, 4.868], [0.001, 5.52, 4.863], [-0.002, 0.004, 4.866], [1.598, 2.769, 4.866], [3.191, 5.522, 4.863], [-6.378, 3.688, 5.499], [3.19, 3.686, 5.52], [-3.186, 3.688, 5.509], [-1.593, 6.441, 5.501], [-1.599, 0.923, 5.514], [0.003, 3.683, 5.519], [1.595, 6.44, 5.502], [-1.6, 6.44, 7.438], [1.599, 6.434, 7.44], [-6.373, 3.694, 7.439], [-3.171, 3.7, 7.455], [-1.62, 0.931, 7.462], [0.01, 3.67, 7.47], [3.187, 3.688, 7.474], [-4.777, 2.756, 8.051], [6.373, 5.522, 8.056], [-0.003, 5.531, 8.101], [-1.593, 2.768, 8.104], [1.605, 2.756, 8.124], [-3.183, 5.541, 8.121], [3.171, 5.524, 8.134], [-0.04, 0.041, 9.959], [-4.734, 2.774, 9.955], [-0.008, 5.48, 10.02], [-1.598, 2.774, 10.069], [-3.188, 5.551, 10.082], [1.606, 2.729, 10.095], [3.175, 5.524, 10.108], [-3.191, 3.693, 10.66], [-1.586, 0.936, 10.668], [-6.356, 3.638, 10.688], [0.003, 3.665, 10.692], [3.176, 3.675, 10.764], [-1.582, 6.467, 10.801], [1.561, 6.469, 10.803], [-0.053, 7.547, 12.272], [3.206, 3.897, 12.677], [2.193, 6.308, 12.715], [-2.171, 6.074, 12.729], [-3.793, 3.923, 12.821], [0.312, 4.11, 12.873], [-1.489, 0.561, 12.9], [-3.525, 6.2, 14.715], [2.806, 5.235, 14.725], [-1.902, 4.373, 14.727], [2.066, 2.926, 14.746], [-2.777, 2.054, 14.748], [-6.765, 3.44, 14.792], [1.245, 7.149, 14.78], [-1.142, 6.667, 14.808], [-0.389, 2.456, 14.876], [0.473, 4.831, 16.139], [-4.337, 3.9, 16.13], [5.2, 5.678, 16.178], [0.992, 2.063, 16.852], [2.566, 6.626, 16.838], [-2.225, 5.717, 16.85], [-0.087, 7.578, 17.523], [3.093, 3.868, 17.58], [-1.676, 2.966, 17.52], [-5.659, 4.344, 18.912], [3.893, 6.185, 18.896], [-0.874, 5.262, 18.895], [0.707, 3.434, 18.924], [-4.072, 2.508, 18.879], [-2.475, 7.095, 18.928], [-0.082, 1.13, 18.905], [1.498, 5.726, 18.916], [-3.276, 4.793, 18.924], [0.443, 4.809, 20.894], [-4.359, 3.845, 20.871], [5.204, 5.746, 20.828], [-0.106, 7.57, 20.94], [3.122, 3.887, 21.102], [-1.667, 2.95, 20.982], [1.033, 2.087, 20.879], [2.541, 6.683, 20.86], [-2.166, 5.64, 20.887]]}, "structure_relaxed_in_r2scan": {"lattice_angstrom": [[6.377, 5.523, 0.0], [-7.971, 2.761, 0.0], [3.258, 2.235, 37.0]], "species": ["Ni", "Ni", "Ni", "Ni", "Ni", "Ni", "Ni", "Ni", "Ni", "Y", "Y", "Y", "Ga", "Ni", "Ni", "Ni", "N", "Y", "N", "N", "N", "Y", "Y", "Ga", "Ga", "Ga", "N", "N", "Ga", "N", "N", "N", "N", "N", "Ga", "Ga", "Ga", "Ga", "Ga", "Ga", "Ga", "Ga", "Ga", "Ga", "N", "N", "N", "N", "N", "N", "N", "Ga", "Ga", "Ga", "Ga", "Ga", "Ga", "Ga", "N", "N", "N", "N", "N", "N", "N", "Ga", "Ga", "Ga", "Ga", "Ga", "Ga", "Ga", "N", "N", "N", "N", "N", "N", "N", "Ga", "Ga", "Ga", "Ga", "Ga", "Ga", "Ga", "N", "N", "N", "N", "N", "N", "N", "Ga", "Ga", "Ga", "Ga", "Ga", "Ga", "Ga", "N", "N", "N", "N", "N", "N", "N", "Ga", "Ga", "Ga", "Ga", "Ga", "Ga", "Ga", "N", "N", "N", "N", "N", "N", "N", "Ga", "Ga", "Ga", "Ga", "Ga", "Ga", "Ga", "N", "N", "N", "N", "N", "N", "N", "Y", "Ni", "Ni", "Ni", "Y", "Y", "Y", "Ni", "Ni", "Ni", "Ni", "Ni", "Ni", "Ni", "Ni", "Ni", "Y", "Y", "Y", "Ni", "Ni", "Ni", "Y", "Y", "Y", "Ni", "Ni", "Ni", "Ni", "Ni", "Ni", "Ni", "Ni", "Ni", "Ni", "Ni", "Ni", "Y", "Y", "Y", "Ni", "Ni", "Ni"], "cartesian_positions_angstrom": [[-0.98, 5.782, -14.13], [-4.131, 3.018, -14.082], [-5.705, 4.858, -14.256], [3.068, 4.443, -14.257], [0.619, 3.963, -14.227], [-2.552, 7.665, -14.112], [-1.732, 3.5, -14.127], [-0.173, 8.075, -14.138], [3.827, 6.711, -14.085], [-3.424, 5.279, -12.616], [1.264, 6.453, -12.483], [0.687, 1.374, -11.883], [-4.195, 3.093, -10.451], [2.0, 3.629, -12.442], [-1.48, 7.003, -12.092], [-2.566, 2.606, -12.108], [1.633, 4.612, -11.036], [4.042, 5.642, -11.132], [-2.593, 6.519, -10.631], [-5.982, 3.966, -10.116], [-1.125, 2.015, -10.6], [-0.707, 4.36, -10.681], [-5.06, 5.919, -9.658], [-1.812, 6.69, -8.689], [-6.356, 3.775, -8.195], [-1.424, 1.42, -8.623], [-0.109, 5.74, -8.993], [3.348, 5.707, -8.939], [1.609, 6.701, -8.885], [6.302, 5.713, -7.763], [-4.804, 2.762, -7.531], [-3.26, 5.793, -7.61], [1.674, 3.064, -7.583], [-1.552, 3.039, -7.55], [3.319, 4.544, -7.392], [0.051, 4.322, -7.602], [-3.233, 3.844, -8.167], [-4.792, 2.737, -5.572], [-3.162, 5.557, -5.56], [-1.592, 2.785, -5.547], [0.019, 5.503, -5.533], [-0.031, 0.025, -5.654], [1.612, 2.783, -5.529], [3.178, 5.546, -5.372], [-6.395, 3.678, -4.955], [3.203, 3.618, -4.796], [-3.195, 3.699, -4.924], [-1.587, 6.485, -4.914], [-1.571, 0.953, -4.876], [0.006, 3.627, -4.813], [1.58, 6.467, -4.825], [-6.377, 3.682, -2.917], [3.188, 3.682, -2.917], [-3.188, 3.682, -2.917], [-1.594, 6.443, -2.917], [-1.594, 0.92, -2.917], [0.0, 3.682, -2.917], [1.594, 6.443, -2.917], [-4.783, 2.761, -2.277], [-3.188, 5.522, -2.277], [-1.594, 2.761, -2.277], [0.0, 5.522, -2.277], [0.0, 0.0, -2.277], [1.594, 2.761, -2.277], [3.188, 5.522, -2.277], [-4.783, 2.761, -0.32], [-3.188, 5.522, -0.32], [-1.594, 2.761, -0.32], [0.0, 5.522, -0.32], [0.0, 0.0, -0.32], [1.594, 2.761, -0.32], [3.188, 5.522, -0.32], [-6.377, 3.682, 0.32], [3.188, 3.682, 0.32], [-3.188, 3.682, 0.32], [-1.594, 6.443, 0.32], [-1.594, 0.92, 0.32], [0.0, 3.682, 0.32], [1.594, 6.443, 0.32], [-6.377, 3.682, 2.277], [3.188, 3.682, 2.277], [-3.188, 3.682, 2.277], [-1.594, 6.443, 2.277], [-1.594, 0.92, 2.277], [0.0, 3.682, 2.277], [1.594, 6.443, 2.277], [-4.783, 2.761, 2.917], [-3.188, 5.522, 2.917], [-1.594, 2.761, 2.917], [0.0, 5.522, 2.917], [0.0, 0.0, 2.917], [1.594, 2.761, 2.917], [3.188, 5.522, 2.917], [-4.779, 2.761, 4.867], [-3.191, 5.524, 4.866], [-1.592, 2.762, 4.869], [0.001, 5.517, 4.864], [-0.002, 0.002, 4.867], [1.597, 2.765, 4.868], [3.19, 5.519, 4.865], [-6.376, 3.683, 5.501], [3.19, 3.683, 5.521], [-3.185, 3.686, 5.509], [-1.592, 6.441, 5.501], [-1.599, 0.92, 5.513], [0.003, 3.68, 5.518], [1.595, 6.438, 5.502], [-1.598, 6.436, 7.443], [1.601, 6.428, 7.445], [-6.372, 3.69, 7.445], [-3.169, 3.693, 7.461], [-1.616, 0.927, 7.467], [0.008, 3.665, 7.475], [3.188, 3.684, 7.481], [-4.776, 2.75, 8.05], [6.376, 5.517, 8.059], [-0.0, 5.526, 8.099], [-1.591, 2.762, 8.108], [1.603, 2.751, 8.121], [-3.18, 5.534, 8.116], [3.176, 5.522, 8.134], [-0.031, 0.028, 9.973], [-4.742, 2.764, 9.965], [-0.004, 5.479, 10.03], [-1.598, 2.768, 10.088], [-3.182, 5.544, 10.087], [1.606, 2.723, 10.104], [3.174, 5.516, 10.12], [-3.197, 3.687, 10.663], [-1.581, 0.924, 10.678], [-6.354, 3.635, 10.691], [0.009, 3.663, 10.699], [3.184, 3.67, 10.747], [-1.576, 6.457, 10.787], [1.565, 6.462, 10.789], [-0.056, 7.559, 12.318], [3.189, 3.895, 12.656], [2.188, 6.339, 12.699], [-2.131, 6.042, 12.713], [-3.834, 3.937, 12.817], [0.326, 4.11, 12.881], [-1.484, 0.549, 12.909], [-3.532, 6.214, 14.677], [2.803, 5.237, 14.698], [-1.904, 4.383, 14.696], [2.079, 2.946, 14.735], [-2.784, 2.069, 14.725], [-6.772, 3.47, 14.762], [1.243, 7.158, 14.766], [-1.152, 6.687, 14.788], [-0.41, 2.464, 14.864], [0.461, 4.84, 16.139], [-4.34, 3.908, 16.127], [5.198, 5.688, 16.19], [0.988, 2.072, 16.836], [2.568, 6.639, 16.815], [-2.227, 5.714, 16.814], [-0.09, 7.589, 17.535], [3.085, 3.88, 17.601], [-1.681, 2.97, 17.541], [-5.66, 4.348, 18.906], [3.894, 6.188, 18.896], [-0.879, 5.263, 18.882], [0.705, 3.438, 18.927], [-4.074, 2.508, 18.883], [-2.476, 7.091, 18.919], [-0.085, 1.133, 18.894], [1.49, 5.733, 18.902], [-3.275, 4.796, 18.908], [0.438, 4.816, 20.892], [-4.349, 3.868, 20.875], [5.205, 5.737, 20.82], [-0.104, 7.572, 20.946], [3.116, 3.888, 21.124], [-1.672, 2.943, 20.995], [1.03, 2.089, 20.869], [2.531, 6.669, 20.861], [-2.171, 5.63, 20.879]]}}], "notes_on_the_results": {"notes": ["the search could add or remove atoms at the chemical potentials given, as if from a reservoir, and the interface energy includes what that gained; had the two crystals been their only source, with pure elements left over, the same cells would give 1.74 J/m², or less if those elements reacted in turn"]}, "run_times": ["structure search with the learned potential PET-MAD (178 atoms): 824 s on 16 vCPUs (AMD EPYC).", "r²SCAN relaxation in our DFT code (178 atoms): 141 s on 16 vCPUs (AMD EPYC).", "r²SCAN single point in our DFT code (178 atoms): 2,116 s on 16 vCPUs (Intel Xeon)."]}